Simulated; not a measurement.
{"series": "Capture at the (0/-1) level of C_O in bixbyite In₂O₃, alone and with a neighbouring defect", "what_changes": "the neighbour", "about": "These values are gathered from the members' own records, and the series may have further members that aren't given here. A pair of members is compared in the methods that have both. The methods disagree on it if two put it in opposite orders, each by more than any stated margin, and it's otherwise too close to tell if one is within that margin. Signs are counted likewise. A percentage is null where the mean size is within the margin. Agreement between methods doesn't show that they're right.", "quantities": [{"quantity": "the level above the valence band, in eV", "methods_and_checks": ["DFT, in supercells of 120 to 224 sites, with the screened hybrid HSE06, r²SCAN with 1/ε∞ of exact exchange (DD-r²SCAN), the middle-range hybrid HISS and plain r²SCAN. Each has its own band edges and its own curves, along the line between the two charges' minima. A small v is a vacancy. HSE06's levels passed their lab check, missing 55 measured ones, mostly in Si, Ge and GaN, by 0.13 eV on average (10% of the gap), while HISS's and r²SCAN's failed it. HSE06's differences within a host missed by 0.14 eV, nearly their own mean size, its only three in oxides were about 0.4 eV too shallow, and no gate oxide or silicon nitride was checked."], "members": [{"member": "C_O–H_i", "note": "0 is never the stable charge. Its own record has further notes.", "HSE06": 2.22, "DD-r²SCAN": 2.83, "HISS": 2.82, "r²SCAN": 1.62}, {"member": "C_O–F_O", "note": "0 is never the stable charge. Its own record has further notes. It's outside the gap in r²SCAN.", "HSE06": 2.46, "DD-r²SCAN": 3.07, "HISS": 3.06, "r²SCAN": 1.85}], "agreement": {"margin": 0.03, "all methods": {"on_each_member's_sign": {"agree": 2, "disagree": 0}, "on_each_pair's_order": {"agree": 1, "disagree": 0}}, "DD-r²SCAN against HSE06": {"on_each_member's_sign": {"agree": 2, "disagree": 0}, "on_each_pair's_order": {"agree": 1, "disagree": 0}, "mean_difference": 0.61, "mean_absolute_difference_as_percent_of_the_mean_size": 26.1, "mean_absolute_difference_in_changes_between_members_as_percent_of_their_mean_size": 0.0}, "HISS against HSE06": {"on_each_member's_sign": {"agree": 2, "disagree": 0}, "on_each_pair's_order": {"agree": 1, "disagree": 0}, "mean_difference": 0.6, "mean_absolute_difference_as_percent_of_the_mean_size": 25.6, "mean_absolute_difference_in_changes_between_members_as_percent_of_their_mean_size": 0.0}, "r²SCAN against HSE06": {"on_each_member's_sign": {"agree": 2, "disagree": 0}, "on_each_pair's_order": {"agree": 1, "disagree": 0}, "mean_difference": -0.605, "mean_absolute_difference_as_percent_of_the_mean_size": 25.9, "mean_absolute_difference_in_changes_between_members_as_percent_of_their_mean_size": 4.2}}}, {"quantity": "the mean of the two charges' relaxation energies, in eV", "methods_and_checks": ["DFT, in supercells of 120 to 224 sites, with the screened hybrid HSE06, r²SCAN with 1/ε∞ of exact exchange (DD-r²SCAN), the middle-range hybrid HISS and plain r²SCAN. Each has its own band edges and its own curves, along the line between the two charges' minima. A small v is a vacancy. These missed their lab check: 20 in HSE06, mostly in GaN, were too large by 0.17 eV on average (53% of their mean), as an offset and not a factor, though changes within a host were good to 28%."], "members": [{"member": "C_O–H_i", "note": "0 is never the stable charge. Its own record has further notes.", "HSE06": 0.92, "DD-r²SCAN": 1.0, "HISS": 1.09, "r²SCAN": 0.78}, {"member": "C_O–F_O", "note": "0 is never the stable charge. Its own record has further notes.", "HSE06": 0.81, "DD-r²SCAN": 0.88, "r²SCAN": 0.67}]}, {"quantity": "the classical barrier to capturing an electron, in eV, where the level is in the gap and the curves give one under 2.5", "methods_and_checks": ["DFT, in supercells of 120 to 224 sites, with the screened hybrid HSE06, r²SCAN with 1/ε∞ of exact exchange (DD-r²SCAN), the middle-range hybrid HISS and plain r²SCAN. Each has its own band edges and its own curves, along the line between the two charges' minima. A small v is a vacancy. These missed their lab check: half of 16 in HSE06 were 0.12 to 2.3 eV where the measured activation energy is under 0.09, so a high one doesn't show that the real capture is slow."], "members": [{"member": "C_O–H_i", "note": "0 is never the stable charge. Its own record has further notes.", "DD-r²SCAN": 0.05, "HISS": 0.07}, {"member": "C_O–F_O", "note": "0 is never the stable charge. Its own record has further notes.", "DD-r²SCAN": 0.06, "HISS": 0.07}]}, {"quantity": "the classical barrier to capturing a hole, in eV, where the level is in the gap and the curves give one under 2.5", "methods_and_checks": ["DFT, in supercells of 120 to 224 sites, with the screened hybrid HSE06, r²SCAN with 1/ε∞ of exact exchange (DD-r²SCAN), the middle-range hybrid HISS and plain r²SCAN. Each has its own band edges and its own curves, along the line between the two charges' minima. A small v is a vacancy. These missed their lab check: half of 16 in HSE06 were 0.12 to 2.3 eV where the measured activation energy is under 0.09, so a high one doesn't show that the real capture is slow."], "members": [{"member": "C_O–H_i", "note": "0 is never the stable charge. Its own record has further notes. HSE06's, DD-r²SCAN's, HISS's and r²SCAN's rest on an extended curve."}, {"member": "C_O–F_O", "note": "0 is never the stable charge. Its own record has further notes. HSE06's, DD-r²SCAN's and HISS's rest on an extended curve."}]}]}